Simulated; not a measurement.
{"formula": "Sr6Bi2Ga12O27", "space_group": "R3", "property": "refractive index and optical absorption", "method": {"name": "r²SCAN with spin–orbit coupling, by independent particles, with the shift that would give HSE06's gap without the coupling, and without excitons, local fields or phonons", "program": "dft", "known_error": "In our tests it missed 15 measured gaps of compounds of Tl, Pb or Bi by 0.4 eV on average, mostly too low, and eight refractive indices were 4% too high."}, "notes": ["Each transition is smeared by 0.1 eV, which limits how well an onset is placed.", "The remaining notes are on the crystal's structure and ground state.", "With spin–orbit coupling a gap in r²SCAN is usually too narrow, so it needn't be nearer the real one than the gap without."], "caution": "The crystal's structure or ground state is in some doubt; see the notes after the results.", "values": {"refractive_index_at_long_wavelengths": 1.83, "electronic_permittivity": 3.35, "refractive_index_at_589_nm": 1.87, "birefringence_at_long_wavelengths": 0.009, "birefringence_at_589_nm": 0.007, "abbe_number": 30, "onset_of_direct_absorption_at_1_per_μm_eV": 4.41, "onset_above_band_gap_eV": 0.24, "onset_of_direct_absorption_at_10_per_μm_eV": 4.81, "direct_absorption_at_589_nm_per_μm": 0, "efficiency_of_an_ideal_solar_cell_0.5_μm_thick_by_direct_absorption_percent": 0.0}, "structure": {"cell": {"a": 18.149, "c": 7.254}, "sites": [["Sr", "9b", 0.0837, 0.5226, 0], ["Sr", "9b", 0.1943, 0.7768, 0.816], ["Bi", "3a", 0, 0, 0.0135], ["Bi", "3a", 0, 0, 0.4271], ["Ga", "9b", 0.0218, 0.2821, 0.9594], ["Ga", "9b", 0.072, 0.6874, 0.1804], ["Ga", "9b", 0.0751, 0.875, 0.7829], ["Ga", "9b", 0.1948, 0.0745, 0.7008], ["O", "9b", 0, 0.088, 0.2238], ["O", "9b", 0.0152, 0.7395, 0.2696], ["O", "9b", 0.0329, 0.1494, 0.6213], ["O", "9b", 0.0494, 0.5909, 0.3052], ["O", "9b", 0.0685, 0.3901, 0.8704], ["O", "9b", 0.0741, 0.5172, 0.6346], ["O", "9b", 0.1278, 0.3862, 0.5053], ["O", "9b", 0.1498, 0.1196, 0.8705], ["O", "9b", 0.187, 0.7656, 0.1739]], "relaxed_in": "r²SCAN", "starting_structure": "a guess, made by putting other elements into another crystal's structure, and relaxing or resizing it with learned potentials"}, "ground_state": {"method": "r²SCAN", "program": "dft", "energy_above_hull_meV_per_atom": 0, "magnetic_order": "none"}, "notes_on_the_results": {"notes": ["Every transition is moved up by 0.81 eV, which without the coupling would make the least direct gap 4.46 eV, as in HSE06. The coupling narrows r²SCAN's least direct gap by 0.26 eV, to 3.39 eV, which the shift makes 4.19 eV. It narrows r²SCAN's band gap by 0.28 eV, and the same change turns the 4.45 eV in HSE06 into 4.17 eV.", "Some polarisation reaches 1 per μm at 4.38 eV, and at 4.66 eV all of them do, a spread of 0.28 eV. By axis, it is first reached at 4.38 eV across c and 4.66 eV along c.", "Up to 11 eV, the mean ε₂, smoothed by 0.1 eV, has peaks of 2.2 at 5.3 eV and 2.3 at 6.4 eV.", "Without the coupling, by the same functional and shift, absorption would reach 1 per μm at 4.72 eV, which is 0.27 eV above its band gap of 4.45 eV; the spread between polarisations would be 0.18 eV; the index at 589 nm would be 1.86; the Abbe number would be 32.0; a film's efficiency would be 0.0%.", "The remaining notes are on the crystal's structure and ground state.", "The ground state's band edges weren't searched for again with spin–orbit coupling, so its gap with that may be too wide.", "Without spin–orbit coupling, a wide gap in r²SCAN of an oxide of Bi is typically within about 10% of the measured edge of absorption."]}, "run_times": {"this_property": ["r²SCAN single point (47 atoms, 16 k-points): 31 s on 4 vCPUs (AMD EPYC).", "HSE06 single point with band energies (47 atoms, 7 k-points, bands at 5 k-points): 2.6 min on 16 vCPUs (AMD EPYC).", "r²SCAN+SOC single point with band energies (47 atoms, 16 k-points, with a search for the band edges over many further k-points): 48 s on 16 vCPUs (AMD EPYC).", "r²SCAN+SOC single point with independent-particle optics (47 atoms, 36 k-points, 288-point k-mesh for the optics, 758 bands): 19 min on 16 vCPUs (AMD EPYC).", "r²SCAN single point with independent-particle optics, 2 runs (47 atoms, 379 bands): 94 s (32 k-points, k·p interpolation between the k-points) and 3.0 min (36 k-points, 288-point k-mesh for the optics) on 16 vCPUs (AMD EPYC).", "Together these used 7.3 vCPU-hours."]}}